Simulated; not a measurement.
{"formula": "YIn(AsO4)2", "space_group": "I-4m2", "property": "piezoelectric response", "method": {"name": "r²SCAN, from the Berry phases and stresses of strained cells, the Born charges and the vibrations at Γ, at 0 K", "program": "dft", "known_error": "In our tests of r²SCAN on three crystals like wurtzite, d₃₃ was 2 to 20% from the measured one, and a soft crystal's coefficients, or those whose electrons' and atoms' parts largely cancel, can be much further off."}, "notes": ["The coefficients are the independent ones of one domain, in Voigt's notation, with x along a and y in the plane of a and b. e is for a held strain, and d for a free crystal. Both change sign in the inverted crystal.", "The remaining notes are on the crystal's structure and ground state.", "The gap in r²SCAN is typically 20 to 30% too narrow, by our tests."], "caution": "Some of these results are doubtful; see the notes after them.", "structure": {"cell": {"a": 6.975, "c": 6.228}, "sites": [["Y", "2a", 0, 0, 0], ["In", "2c", 0, 0.5, 0.25], ["As", "2b", 0, 0, 0.5], ["As", "2d", 0, 0.5, 0.75], ["O", "8i", 0.1842, 0, 0.6769], ["O", "8i", 0.3198, 0, 0.0698]], "relaxed_in": "r²SCAN", "starting_structure": "a calculated one, made by putting other elements into a structure from the Materials Project or the Crystallography Open Database and relaxing it with the learned potential PET-OMat"}, "values": {"largest_longitudinal_e_C_per_m2": 0.07, "largest_longitudinal_d_pC_per_N": 0.5, "largest_shear_d_pC_per_N": 1.0, "size_of_hydrostatic_d_pC_per_N": 0.0, "largest_longitudinal_g_mV_m_per_N": 5.2, "largest_thickness_coupling_k2_percent": 0.0, "largest_shear_thickness_coupling_k2_percent": 0.1, "largest_clamped_film_e31f_C_per_m2": 0.08, "largest_harvesting_figure_GPa": 0.08, "e_C_per_m2": {"e15": 0.06, "e31": 0.05}, "d_pC_per_N": {"d15": 1.0, "d31": 0.2}, "elastic_constants_GPa": {"C11": 238, "C12": 44.7, "C13": 106, "C33": 343, "C44": 66.5, "C66": 21.8}}, "ground_state": {"method": "r²SCAN", "program": "dft", "energy_above_hull_meV_per_atom": 27, "magnetic_order": "none"}, "notes_on_the_results": {"notes": ["The longitudinal e is largest in size along (x, y, z) = (0.82, 0.00, 0.58), at +0.07 C/m². Of that, 0.00 comes from the electrons with the atoms held, and +0.07 from the atoms' shifts, to which the vibration at 776 cm⁻¹ (82% O and 18% As, by kinetic energy) gives +0.17.", "A plate's most nearly longitudinal thickness vibration has a coupling k² of under 0.1%, however the plate is cut. A shear thickness vibration's k² is up to 0.1%, with the normal along a. Its motion is along (x, y, z) = (0.00, 0.00, 1.00), with an e of 0.06 C/m² in size and a stiffness at zero field of 66.5 GPa. The static permittivity along that normal is 9.5.", "In a film that its substrate holds in the plane, the transverse coefficient e₃₁,f, which is the charge on its faces for a stretch in the plane, is up to 0.08 C/m² in size, with the film's normal along (x, y, z) = (0.89, 0.00, 0.45). With that normal, e₃₁,f is −0.08 C/m² for a stretch along (x, y, z) = (−0.45, 0.00, 0.89), against −0.04 for one across that. Of the −0.08, 0.00 comes from the electrons with the atoms held, and −0.08 from the atoms' shifts, to which the vibration at 776 cm⁻¹ (82% O and 18% As, by kinetic energy) gives −0.27. The harvesting figure e₃₁,f²/ε is up to 0.08 GPa, with the normal along (x, y, z) = (0.90, 0.00, 0.44), where the film's relative permittivity is 9.8.", "In size, the largest longitudinal d is 0.5 pC/N, along (x, y, z) = (0.82, 0.00, 0.58). The largest voltage coefficient g of a plate with electrodes on its faces, which is d over the free crystal's permittivity, both along its normal, is 5.2 mV m/N, along (x, y, z) = (0.83, 0.00, 0.56). The largest shear coefficient of any cut is 1.0 pC/N in size, with the field along a, and the shear in a plane that contains the field. The crystal isn't polar, so an equal pressure on all sides gives no polarisation.", "No total e here reaches 0.1 C/m², and two programs' values can differ by 0.02 C/m², so e and the figures that follow from it are rough."]}, "run_times": {"this_property": ["r²SCAN DFPT Γ-point phonons, permittivity and Born charges with their ground state (12 atoms, 4×4×4 k-mesh, further k-points of its own for the field's response): 26 s on 16 vCPUs (Intel Xeon).", "r²SCAN single point with Berry-phase polarisation, 5 runs (12 atoms, 5×5×5 k-mesh): 14 to 24 s each on 4 vCPUs (Intel Xeon), summing to 97 s.", "Together these used 13 vCPU-minutes."]}}